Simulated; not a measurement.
{"step": "(Cp)* → cyclo[CCHCHCHCH]* + H*", "abbreviations": {"Cp": "cyclopentadienyl, C5H5"}, "face": "Ti₅Si₃(0001)", "about": "Part of a network of reactions for the thermal atomic layer deposition of Ti5Si3 on itself. The slab was cut from the crystal at rev-vdW-DF2's lattice (a = 7.444, c = 5.105 Å), and is 7.7 Å thick, with its lowest 53% of atoms held and Si and Ti outermost. In rev-vdW-DF2 it had the lowest surface energy of 13 endings of 3 low-index faces that aren't polar, each in its smallest cell, at chemical potentials midway between those of the film's equilibria with its two neighbouring solids. It's a magnet in rev-vdW-DF2, with up to 0.3 μB on an atom, and the learned potentials that proposed its structures take no spin. In rev-vdW-DF2's tests of this slab with Cl, CO and an adatom, a finer k-mesh than the energies' moved an energy of adsorption by up to 0.005 eV (0.2%), and more held layers by 0.08 eV (3.8%), where the percentages are of those energies' mean size. The moments lie in the slab's held underside, and the calculated crystal has none. They vary by a few μB a cell with the method and the k-mesh, at little cost in energy. r²SCAN+rVV10 would make the clean slab a stronger magnet, and 10 meV an atom lower than without spin, but that state isn't used.", "method": "Plane-wave PAW DFT in our DFT code. rev-vdW-DF2 made the structures and vibrations, from starts that learned potentials proposed, and r²SCAN+rVV10, optB88-vdW and RPBE are single points on those structures. optB88-vdW is close kin to rev-vdW-DF2, so their agreement shows little, and RPBE has no dispersion, so it binds large fragments too weakly. A star marks what is adsorbed. Each fragment is alone in its cell on a clean face, where a film that grows is crowded and rough. Energies are electronic, with no zero-point energy unless they say so. The slab is Ti54Si36, with its lowest 48 atoms held, in a cell of 1.44 nm² by 25 Å, with a dipole correction. Its k-mesh is 2×2 shifted for structures and 3×3 shifted for energies, which are extrapolated from a Gaussian smearing of 0.2 eV. Each energy had a search for lower electronic states. rev-vdW-DF2's also tested for a magnet, and the other methods have spin only where it found one. Wavenumbers are with the slab held still, so by the reduced mass the stretch of a bond to one of its atoms is too low, by up to about half where that atom is much the lighter. Reactants and products are each at their lowest found, and apart, from runs that aren't among those timed here. Atoms count as bonded within 1.22 times the sum of their covalent radii plus 0.1 Å, and hollows of different stacking aren't told apart.", "search": "The learned potential PET-MAD began 18 scans and 40 guesses with the bonds half made, and refined the lowest, which it also tried at 24 other places. Another learned potential climbed from 32 copies of the lowest tops. DFT tried 3 of the lowest paths, and a lower one may exist. Moves between sites and conformers are taken to be faster than the step. One calculator jumped between all these structures, which is the likely cause of any warning on its trajectory's energy.", "known_errors": ["Against 15 barriers of small molecules on Ru, Rh, Ir and NiAl, derived from measurements (three are those of functionals that match molecular beams, one of them RPBE), the mean absolute error was 0.41 eV (46% of the mean size) in rev-vdW-DF2, 0.50 (55%) in r²SCAN+rVV10, 0.35 (39%) in optB88-vdW and 0.16 (18%) in RPBE. On average rev-vdW-DF2 put the 7 from the gas 0.56 eV (77%) too low, the 5 splittings on the surface 0.29 eV (31%) too low and the 3 recombinations 0.28 eV (22%) too high. In rev-vdW-DF2, 29 differences between them of over 0.2 eV (0.87 on average) were 58% off, and 86% had the right sign. So rev-vdW-DF2 missed our pass mark (0.2 eV and 25%, with differences under 50% off and 85% right in sign). RPBE met it. Trends between faces are barely tested. No measured case had a halogen, a precursor or a large ligand, or was on Mo or a silicide.", "A random 162 steps were searched again on PET-MAD alone, about three times as hard and from another seed. In rev-vdW-DF2 its top was over 0.1 eV lower (about 14% of a typical barrier) in 24, and that much higher in 11. Only 10 of the lower ones were converged saddles that lead to the products, and those were at most 0.5 eV lower.", "As a test of the program alone, VASP made r²SCAN+rVV10 single points on the same structures for 1099 steps of smaller fragments without spin. Its barriers differed from our DFT code's by a mean 0.004 eV (0.6% of their mean size), and by at most 0.03."], "outcome": "The top is a saddle that was converged on DFT's forces, with a negative curvature along its mode. DFT relaxations from its two sides gave the structures before and after it. Those could stop at 0.05 eV/Å, so either may be a shelf and no true minimum.", "top_above_the_reactants_eV": {"rev-vdW-DF2": 0.76, "r²SCAN+rVV10": 0.78, "optB88-vdW": 0.82, "RPBE": 0.85, "range": "0.09 eV, 11% of their mean size (0.06 eV without RPBE)"}, "reaction_energy_eV": {"rev-vdW-DF2": -0.9, "r²SCAN+rVV10": -1.01, "optB88-vdW": -0.83, "RPBE": -0.69, "range": "0.32 eV, 37% of their mean size (0.18 eV without RPBE)", "signs": "agree"}, "rates": {"about": "By transition-state theory, at kT/h over the highest in free energy of the top and the two sides, with no tunnelling, diffusion or count of equivalent paths. Where two fragments meet, a constant is per site, and is to be multiplied by both coverages. The adsorbate's atoms vibrate harmonically on a rigid slab, with imaginary modes and those under 50 cm⁻¹ raised to that, which understates the entropy of what is loosely bound.", "°C": [200, 300, 400], "forward": {"rev-vdW-DF2_zero_point_change_to_the_top_eV": -0.15, "rev-vdW-DF2_prefactor_over_the_top_at_300_°C_per_s": "4.0e+12", "log10_rate_constant_per_s": {"rev-vdW-DF2": [6.1, 7.3, 8.1], "r²SCAN+rVV10": [5.9, 7.1, 8.0], "optB88-vdW": [5.4, 6.7, 7.7], "RPBE": [5.1, 6.5, 7.4], "range": [1.0, 0.8, 0.7], "range_without_RPBE": [0.7, 0.6, 0.4]}}, "backward": {"rev-vdW-DF2_zero_point_change_to_the_top_eV": -0.02, "rev-vdW-DF2_prefactor_over_the_top_at_300_°C_per_s": "6.3e+12", "log10_rate_constant_per_s": {"rev-vdW-DF2": [-4.7, -1.6, 0.6], "r²SCAN+rVV10": [-6.0, -2.7, -0.4], "optB88-vdW": [-4.6, -1.5, 0.7], "RPBE": [-3.4, -0.5, 1.5], "range": [2.6, 2.2, 1.9], "range_without_RPBE": [1.4, 1.2, 1.1]}}}, "in_rev-vdW-DF2": {"apart": {"(Cp)*": "C to 2 Ti (×2); C to 1 Ti (×3)", "cyclo[CCHCHCHCH]*": "C to 3 Ti; C to 2 Ti (×2); C to 1 Ti (×2)", "H*": "H to 3 Ti"}, "along_the_path": {"before": {"eV_against_the_top_on_the_structures_mesh": -0.77, "parting_C1–H2_Å": 1.11, "bonded": "C to 2 Ti (×2); C to 1 Ti (×3)"}, "top": {"eV_against_the_top_on_the_structures_mesh": 0.0, "parting_C1–H2_Å": 1.53, "bonded": "C to 2 Ti (×2); H to 1 Ti (×2); C to 1 Ti (×3)"}, "after": {"eV_against_the_top_on_the_structures_mesh": -0.36, "parting_C1–H2_Å": 2.26, "bonded": "C to 2 Ti (×2); H to 1 Si and 1 Ti; H to 1 Ti; C to 1 Ti (×3)"}}, "at_the_top": {"bonds_to_the_slab_Å": {"C1–Ti(s)": [2.23, 2.27], "H2–Ti(s)": [1.84], "C3–Ti(s)": [2.31, 2.46], "H4–Ti(s)": [2.12], "C5–Ti(s)": [2.41], "C7–Ti(s)": [2.44], "C9–Ti(s)": [2.36]}, "own_bonds_Å": {"C1–C3": 1.45, "C3–C5": 1.44, "C5–C7": 1.41, "C1–C9": 1.46, "C7–C9": 1.42}, "bader_charge_e": -1.14, "bader_charges_e": {"C1": -0.48, "C3": -0.29, "C5": -0.13, "C7": -0.11, "C9": -0.17}, "work_function_eV": {"clean": 4.54, "with_it": 4.25}, "d_band_centre_of_the_bonded_atoms_when_clean_eV": 0.95, "moment_of_the_cell_μB": {"clean": 2.07, "with_it": 1.83}, "largest_move_of_a_slab_atom_Å": 0.37, "wavenumbers_cm-1": "1087i 128 169 176 256 284 326 570 609 743 772 791 811 819 866 870 979 1034 1059 1086 1121 1263 1290 1360 1399 1463 2827 3120 3131 3144", "structure_Å": "C1 0.00 0.00 1.53; H2 -0.05 1.50 1.23; C3 -1.41 -0.23 1.73; H4 -2.17 0.59 1.80; C5 -1.61 -1.52 2.32; H6 -2.57 -1.96 2.60; C7 -0.34 -2.09 2.54; H8 -0.15 -3.07 2.98; C9 0.65 -1.18 2.09; H10 1.71 -1.29 2.25; Ti(s) -0.60 -1.70 0.15; Ti(s) 1.06 1.00 -0.16; Ti(s) -2.21 0.92 -0.30"}}, "doubts": ["Some of these results are doubtful; see the notes after them."], "notes_on_the_results": {"doubts": ["(Cp)* has no spin in r²SCAN+rVV10, which would make the slab a stronger magnet. Its energy includes rev-vdW-DF2's change with spin less the clean slab's, of -0.02 eV.", "(Cp)* had the program's warning on its electronic state: unconfirmed state.", "cyclo[CCHCHCHCH]* has no spin in r²SCAN+rVV10, which would make the slab a stronger magnet. Its energy includes rev-vdW-DF2's change with spin less the clean slab's, of -0.02 eV.", "cyclo[CCHCHCHCH]* had the program's warning on its electronic state: unconfirmed state.", "H* has no spin in r²SCAN+rVV10, which would make the slab a stronger magnet. Its energy includes rev-vdW-DF2's change with spin less the clean slab's, of -0.03 eV.", "H* had the program's warning on its electronic state: changed order, unconfirmed state.", "The top has no spin in r²SCAN+rVV10, which would make the slab a stronger magnet. Its energy includes rev-vdW-DF2's change with spin less the clean slab's, of -0.02 eV.", "The top had the program's warning on its electronic state: unconfirmed state."]}, "run_times": ["a search for a fragment's poses with the learned potential PET-MAD (100 atoms): 1,083 s on 16 vCPUs (Intel Xeon).", "a search for a step's saddles with the learned potential PET-MAD (100 atoms): 831 s on 16 vCPUs (AMD EPYC).", "rev-vdW-DF2 search for a saddle and its ends in our DFT code, with the learned potential PET-MAD choosing the steps, 2 runs (100 atoms): 2,104 to 2,884 s each on 16 vCPUs (AMD EPYC, Intel Xeon).", "rev-vdW-DF2 relaxation of a slab in our DFT code (90 atoms): 360 s on 16 vCPUs (AMD EPYC).", "rev-vdW-DF2 single point on a slab in our DFT code, with a search for lower electronic states, 5 runs (90 to 100 atoms): 38 to 9,352 s each on 16 vCPUs (AMD EPYC, Intel Xeon).", "r²SCAN+rVV10 single point on a slab in our DFT code, with a search for lower electronic states, 2 runs (90 to 100 atoms): 334 to 450 s each on 16 vCPUs (Intel Xeon).", "optB88-vdW single point on a slab in our DFT code, with a search for lower electronic states, 2 runs (90 to 100 atoms): 889 to 2,090 s each on 16 vCPUs (AMD EPYC, Intel Xeon).", "RPBE single point on a slab in our DFT code, with a search for lower electronic states, 2 runs (90 to 100 atoms): 1,175 to 2,122 s each on 16 vCPUs (AMD EPYC, Intel Xeon).", "searches for saddles and their ends with a learned potential, and not DFT (100 atoms): 22 s on one shared H100.", "rev-vdW-DF2 force constants of an adsorbate by finite differences in our DFT code, 2 runs (100 atoms): 1,279 to 2,039 s each on 16 vCPUs (AMD EPYC, Intel Xeon)."]}